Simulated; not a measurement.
{"formula": "Ti4Pd5Zn", "space_group": "P4/mmm", "property": "plasma frequency and Fermi velocity", "method": {"name": "r²SCAN", "program": "The DFT code and BoltzTraP2 26.3.1", "known_error": "In our tests on 28 metals, its plasma frequencies missed the measured ones by 13% in the median and were mostly too high, most of all in the magnets Fe and FeSn, at 1.7 and 2.6 times the measured."}, "notes": ["BoltzTraP2 interpolated the bands from 15893 irreducible k-points. The sums over the Fermi surface are at 300 K, without spin–orbit coupling. The plasma frequency is Drude's, unscreened. All electrons are taken to have one mean free path λ, which isn't calculated. Correlations that make electrons heavier are left out.", "These are the figures of the magnetic order that is given, and can change much with that order.", "The remaining notes are on the crystal's structure and ground state.", "r²SCAN can give a metal moments that are too large, or that the real one lacks, and can choose the wrong order."], "caution": "The crystal's structure or ground state is in some doubt; see the notes after the results.", "values": {"plasma_frequency_eV": 4.09, "rms_fermi_velocity_1e5_m_per_s": 3.71, "resistivity_times_mean_free_path_1e-16_ohm_m2": 11.8, "lowest_plasma_frequency_eV": 3.81, "highest_plasma_frequency_eV": 4.23, "resistivity_times_mean_free_path_along_best_axis_1e-16_ohm_m2": 11.0, "resistivity_times_mean_free_path_along_worst_axis_1e-16_ohm_m2": 14.1}, "structure": {"cell": {"a": 2.838, "c": 18.8}, "sites": [["Ti", "2g", 0, 0, 0.1023], ["Ti", "2g", 0, 0, 0.3071], ["Pd", "1c", 0.5, 0.5, 0], ["Pd", "2h", 0.5, 0.5, 0.2045], ["Pd", "2h", 0.5, 0.5, 0.4076], ["Zn", "1b", 0, 0, 0.5]], "relaxed_in": "r²SCAN", "starting_structure": "a calculated one from the Alexandria database"}, "ground_state": {"method": "r²SCAN", "program": "dft", "energy_above_hull_meV_per_atom": 27, "magnetic_order": "antiferromagnetic", "kind_of_order_is_decided_in_this_method": false}, "notes_on_the_results": {"notes": ["The plasma frequency is 4.23 eV in the ab plane and 3.81 along c, with a root mean square of 4.09. On their own k-mesh, these sums have 0.70 states per eV and atom at the Fermi level.", "The resistivity times λ is 11.0 × 10⁻¹⁶ Ω m² in the ab plane and 14.1 along c, with a harmonic mean of 11.8.", "The remaining notes are on the crystal's structure and ground state.", "The magnetic order is undecided, since the lowest states are too close to rank with confidence."]}, "run_times": {"this_property": ["r²SCAN single point with band energies, 58 runs (10 atoms, 576 k-points, spin-polarised): from 26 s (bands at 70 k-points) to 78 s (bands at 530 k-points) on 16 vCPUs (AMD EPYC), summing to 50 min.", "BoltzTraP2, band interpolation and Boltzmann transport, 5 runs (10 atoms, 22 bands): from 7 s (70 irreducible k-points) to 45 s (2,208 irreducible k-points) on 4 vCPUs (Intel Xeon), summing to 87 s.", "BoltzTraP2, band interpolation and Boltzmann transport, 2 runs (10 atoms, 22 bands): 2.7 min (5,957 irreducible k-points) and 39 min (15,893 irreducible k-points) on 32 vCPUs (Intel Xeon).", "Together these used 36 vCPU-hours."]}}